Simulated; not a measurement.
{"formula": "RhPt14Sb", "space_group": "Cmmm", "property": "Bader charges", "method": {"name": "r²SCAN, with Bader's analysis of the density", "program": "our DFT code", "known_error": "In our tests on over 100 crystals, our DFT code's and VASP's mean charges of an element differed by 0.01 e in the median, and by about 0.3 e at most, in perchlorates, where our DFT code's match a calculation with all the electrons."}, "notes": ["Sites are numbered by element in the order of the structure's list, and are given only where an element's atoms differ by 0.05 e or more.", "A Bader charge is not an oxidation state: in a salt it's usually smaller, and in an alloy it also counts how the atoms share the space.", "Our own script averages the atoms' charges, and gives any maximum of the density on a bond between two like atoms of a non-metal or metalloid to those atoms.", "Electrons between the atoms, as in an electride, count as an atom's unless the density has a maximum there.", "The values leave out spin–orbit coupling."], "caution": "The crystal's structure or ground state is in some doubt; see the notes after the results.", "structure": {"cell": {"a": 5.434, "b": 9.614, "c": 9.613}, "sites": [["Rh", "2a", 0, 0, 0], ["Pt", "2c", 0.5, 0, 0.5], ["Pt", "2d", 0, 0, 0.5], ["Pt", "4e", 0.25, 0.25, 0], ["Pt", "4f", 0.25, 0.25, 0.5], ["Pt", "8n", 0, 0.2478, 0.2514], ["Pt", "8o", 0.2492, 0, 0.2496], ["Sb", "2b", 0.5, 0, 0]], "relaxed_in": "r²SCAN", "starting_structure": "a calculated one from the Alexandria database"}, "values": {"mean_charges_e": {"Rh": 0.1, "Pt": -0.08, "Sb": 1.04}, "charges_of_unlike_sites_e": {"Pt1": -0.02, "Pt2": -0.02, "Pt3": -0.26, "Pt4": -0.01, "Pt5": -0.02, "Pt6": -0.12}, "mean_basin_volumes_Å3": {"Rh": 14.2, "Pt": 15.9, "Sb": 14.5}}, "ground_state": {"method": "r²SCAN", "program": "our DFT code", "energy_above_hull_meV_per_atom": 26, "magnetic_order": "none"}, "notes_on_the_results": {"notes": ["The remaining notes are on the crystal's structure and ground state.", "The crystal's relaxation moved far from the starting structure.", "The crystal's relaxation began in space group Amm2 with 16 atoms in the primitive cell, and ended within 0.03 Å of the higher symmetry of space group Cmmm."]}, "run_times": {"this_property": ["Our DFT code, r²SCAN single point with Bader charges (16 atoms, 864 k-points): 1.9 min on 16 vCPUs (Intel Xeon)."]}}